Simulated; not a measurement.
{"formula": "Fe3Si", "space_group": "Fm-3m", "property": "relaxed structure and ground state", "method": {"name": "r²SCAN+rVV10", "program": "dft", "in_general": "The crystal is relaxed with density functional theory in a plane-wave PAW code, using r²SCAN+rVV10, with spin. That is r²SCAN, a meta-GGA functional, with the nonlocal rVV10 term for dispersion forces. DFT starts from a learned potential's guess (PET-MAD or PET-OMat) where that lies near the starting structure, and from the starting structure too where the guess goes far. A few collinear magnetic orders are tried wherever a moment survives, and the relaxation keeps the starting symmetry unless such an order lowers it. All this is at 0 K, for perfectly ordered crystals, without zero-point energy, spin–orbit coupling or a Hubbard U.", "caveats": ["In our tests, without rVV10, r²SCAN made most magnetic metals' net moments too large, a few by over half. A weak moment can be several times too large, and even a large one may not be real.", "r²SCAN puts the magnetic metals Cr, Fe and Co too low in energy beside many of their compounds, so one that has been made can seem unstable, most of all where that element is among its competing phases. In our tests, the formation energies of CoSb, Co₂P, Zr₂Co, HfCo₂, FeGe, FeSi and Cr₃Si lay about 0.1 to 0.2 eV per atom above measured ones, but those of Pt's alloys with Cr or Fe (CrPt₃, FePt, FePt₃ and Fe₃Pt) lay about as far below."]}, "notes": ["r²SCAN puts the magnetic metals Cr, Fe and Co too low in energy beside many of their compounds, so one that has been made can seem unstable, most of all where that element is among its competing phases. In our tests, the formation energies of CoSb, Co₂P, Zr₂Co, HfCo₂, FeGe, FeSi and Cr₃Si lay about 0.1 to 0.2 eV per atom above measured ones, but those of Pt's alloys with Cr or Fe (CrPt₃, FePt, FePt₃ and Fe₃Pt) lay about as far below.", "In our tests, without rVV10, r²SCAN made most magnetic metals' net moments too large, a few by over half. A weak moment can be several times too large, and even a large one may not be real."], "values": {"volume_Å3_per_atom": 11.0, "density_g_per_cm3": 7.38, "formation_energy_eV_per_atom": -0.219, "cohesive_energy_eV_per_atom": 5.12, "band_gap_eV": 0.0, "magnetic_order": "ferromagnetic", "net_spin_moment_μB_per_formula_unit": 6.48, "largest_atomic_spin_moment_μB": 2.64}, "structure": {"cell": {"a": 5.605}, "sites": [["Fe", "4a", 0, 0, 0], ["Fe", "8c", 0.25, 0.25, 0.25], ["Si", "4b", 0.5, 0.5, 0.5]], "relaxed_in": "r²SCAN+rVV10", "starting_structure": "a measured one from the Crystallography Open Database", "before_relaxation": {"space_group": "Fm-3m", "cell": {"a": 5.662}, "sites": [["Fe", "4a", 0, 0, 0], ["Fe", "8c", 0.25, 0.25, 0.25], ["Si", "4b", 0.5, 0.5, 0.5]]}}, "measured": ["Measured at an unlisted temperature: a = 5.662 Å (Buschow et al., Journal of Magnetism and Magnetic Materials, 1983; COD 9015475). The relaxed volume is 3.0% smaller."], "notes_on_the_results": {"notes": ["Relaxed Fe₃Si: space group Fm-3m, 4 atoms in the primitive cell, 11.00 Å³ per atom, 7.38 g/cm³", "Neighbours: Fe1 has 8 Fe at 2.43 Å and 6 Si at 2.80 Å. Fe2 has 10 Fe (4 at 2.43 and 6 at 2.80 Å) and 4 Si at 2.43 Å. Si has 14 Fe (8 at 2.43 and 6 at 2.80 Å). The shortest Si–Si distance is 3.96 Å.", "Formation energy: −0.219 eV per atom, from ferromagnetic bcc Fe (space group Im-3m) and Si (space group Fd-3m).", "Magnetism: ferromagnetic, with a net moment of 6.48 μB per formula unit (μ₀M = 1.717 T). The moments within atomic spheres, whose radii are about 0.4 of each atom's shortest bond and so grow with it, are Fe1 2.64, Fe2 2.11, Si −0.09 μB.", "This is the lowest state found from 14 collinear starts. On the structure relaxed from parallel spins, rougher runs with fewer k-points give the states these energies in meV per Fe, by the share of pairs that are opposed: parallel, 0; 1/4 of Fe1–Fe2 at 2.43 Å and 1/3 of Fe2–Fe2 at 2.80 Å, +79; 1/4 of Fe1–Fe2 at 2.43 Å and half of Fe2–Fe2 at 2.80 Å, +82; all of Fe1–Fe2 at 2.43 Å and none of Fe2–Fe2 at 2.80 Å (1.6 to 2.0 μB on Fe), +412. With each relaxed and with the full k-points, the best other state of short period lies 77 meV per Fe higher. An order that turns over less often, as with two layers up and two down, or unevenly, as with one spin in four, lies closer to parallel spins, at +61 meV per Fe with the full k-points, but isn't counted as the best other state. The list leaves out further states, from +151 up.", "Band gap (r²SCAN+rVV10): none, so it is a metal. The density of states at the Fermi level, averaged over about 0.1 eV, is 0.68 per eV per atom. Its spin polarisation is 38%, in favour of the minority spin."]}, "run_times": {"this_calculation": ["r²SCAN+rVV10 single point, 16 runs: from 5 s (4 atoms, 9×9×9 k-mesh, spin-polarised, light settings) to 80 s (8 atoms, 512 k-points, spin-polarised, light settings) on 4 vCPUs, summing to 5.2 min.", "r²SCAN+rVV10 single point, 4 runs (spin-polarised): from 11 s (8 atoms, 1,323 k-points) to 48 s (16 atoms, 490 k-points) on 16 vCPUs (AMD EPYC), summing to 84 s.", "r²SCAN+rVV10 relaxation (4 atoms, 1,024 k-points, spin-polarised, 6 steps): 34 s on 4 vCPUs (AMD EPYC).", "r²SCAN+rVV10 relaxation, 5 runs (spin-polarised): from 28 s (4 atoms, 17×17×17 k-mesh, 7 steps) to 2.6 min (16 atoms, 210 k-points, 8 steps) on 16 vCPUs, summing to 5.2 min.", "r²SCAN+rVV10 single point with band energies (4 atoms, 17×17×17 k-mesh, bands at 177 k-points, spin-polarised): 19 s on 4 vCPUs (AMD EPYC).", "Together these used 2.2 vCPU-hours."]}}